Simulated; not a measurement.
{"formula": "InGaCr2O6", "space_group": "R3", "property": "Bader charges", "method": {"name": "r²SCAN+U (U = 1 eV on Cr), with Bader's analysis of the density", "program": "our DFT code", "known_error": "In our tests on over 100 crystals, our DFT code's and VASP's mean charges of an element differed by 0.01 e in the median, and by about 0.3 e at most, in perchlorates, where our DFT code's match a calculation with all the electrons."}, "notes": ["A Bader charge is not an oxidation state: in a salt it's usually smaller, and in an alloy it also counts how the atoms share the space.", "Our own script averages the atoms' charges, and gives any maximum of the density on a bond between two like atoms of a non-metal or metalloid to those atoms.", "The remaining notes are on the crystal's structure and ground state.", "In our tests on oxides, the gap in r²SCAN with a U missed measured ones by 0.5 eV on average, and was about as often too wide as too narrow.", "r²SCAN+U can choose the wrong magnetic order, or give one to a crystal that really has none."], "values": {"mean_charges_e": {"In": 1.96, "Ga": 1.99, "Cr": 1.88, "O": -1.28}, "mean_basin_volumes_Å3": {"In": 11.5, "Ga": 7.4, "Cr": 7.8, "O": 11.6}}, "structure": {"cell": {"a": 5.128, "c": 13.698}, "sites": [["In", "3a", 0, 0, 0], ["Ga", "3a", 0, 0, 0.4921], ["Cr", "3a", 0, 0, 0.2863], ["Cr", "3a", 0, 0, 0.7895], ["O", "9b", 0.0066, 0.3151, 0.8813], ["O", "9b", 0.0314, 0.7266, 0.3865]], "relaxed_in": "r²SCAN+U (U = 1 eV on Cr)", "starting_structure": "a calculated one from the Alexandria database"}, "ground_state": {"method": "r²SCAN+U", "program": "our DFT code", "energy_above_hull_meV_per_atom": 45, "magnetic_order": "ferromagnetic"}, "run_times": {"this_property": ["Our DFT code, r²SCAN+U single point with Bader charges (10 atoms, 8×8×8 k-mesh, spin-polarised): 26 s on 16 vCPUs (AMD EPYC)."]}}